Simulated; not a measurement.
{"formula": "C2H12Cl2N8O10Sr", "space_group": "P-1", "property": "Bader charges", "method": {"name": "r²SCAN+rVV10, with Bader's analysis of the density", "program": "our DFT code", "known_error": "In our tests on over 100 crystals, our DFT code's and VASP's mean charges of an element differed by 0.01 e in the median, and by about 0.3 e at most, in perchlorates, where our DFT code's match a calculation with all the electrons."}, "notes": ["Sites are numbered by element in the order of the structure's list, and are given only where an element's atoms differ by 0.05 e or more.", "A Bader charge is not an oxidation state: in a salt it's usually smaller, and in an alloy it also counts how the atoms share the space.", "Our own script averages the atoms' charges, and gives any maximum of the density on a bond between two like atoms of a non-metal or metalloid to those atoms.", "The remaining notes are on the crystal's structure and ground state.", "The gap in r²SCAN+rVV10 is typically 20 to 30% too narrow, by our tests."], "structure": {"cell": {"a": 8.733, "b": 9.646, "c": 10.092, "alpha": 107.52, "beta": 107.6, "gamma": 104.94}, "sites": [["Sr", "2i", 0.2464, 0.4832, 0.5015], ["C", "2i", 0.108, 0.5503, 0.7866], ["C", "2i", 0.3725, 0.1956, 0.3373], ["O", "2i", 0.0584, 0.5259, 0.6488], ["O", "2i", 0.2069, -0.0121, 0.9175], ["O", "2i", 0.2126, 0.1081, 0.746], ["O", "2i", 0.2375, 0.795, 0.1981], ["O", "2i", 0.2638, 0.7046, 0.3929], ["O", "2i", 0.3048, 0.2667, 1.0076], ["O", "2i", 0.3525, 0.5982, 0.1986], ["O", "2i", 0.4323, 0.3413, 0.412], ["O", "2i", 0.4776, 0.1367, 0.93], ["O", "2i", 0.4835, 0.1397, 0.6155], ["N", "2i", 0.0351, 0.6171, 0.8752], ["N", "2i", 0.0871, 0.3247, 0.1885], ["N", "2i", 0.1506, 0.1624, 0.427], ["N", "2i", 0.2154, 0.0999, 0.3197], ["N", "2i", 0.2349, 0.5082, 0.8564], ["N", "2i", 0.3354, 0.4603, 0.7807], ["N", "2i", 0.3831, 0.789, 0.722], ["N", "2i", 0.454, 0.1228, 0.2648], ["H", "2i", 0.0202, 0.0984, 0.3768], ["H", "2i", 0.0283, 0.2058, 0.1505], ["H", "2i", 0.1019, 0.6664, 0.9905], ["H", "2i", 0.1811, 0.3462, 0.1493], ["H", "2i", 0.2019, 0.1412, 0.5206], ["H", "2i", 0.1947, -0.0163, 0.2867], ["H", "2i", 0.2768, 0.5356, 0.9699], ["H", "2i", 0.2961, 0.8305, 0.6721], ["H", "2i", 0.33, 0.3525, 0.7772], ["H", "2i", 0.3898, 0.8117, 0.8295], ["H", "2i", 0.4064, 0.004, 0.2094], ["H", "2i", 0.4613, 0.5376, 0.8426], ["Cl", "2i", 0.3006, 0.1242, 0.9009], ["Cl", "2i", 0.3455, 0.7401, 0.2953]], "relaxed_in": "r²SCAN+rVV10", "starting_structure": "a measured one from the Crystallography Open Database"}, "values": {"mean_charges_e": {"Sr": 1.68, "C": 2.01, "O": -1.11, "N": -0.82, "H": 0.44, "Cl": 3.33}, "charges_of_unlike_sites_e": {"O1": -1.3, "O2": -1.06, "O3": -1.05, "O4": -1.05, "O5": -1.07, "O6": -1.06, "O7": -1.06, "O8": -1.3, "O9": -1.05, "O10": -1.06, "N1": -0.91, "N2": -0.75, "N3": -0.75, "N4": -0.87, "N5": -0.91, "N6": -0.75, "N7": -0.72, "N8": -0.91, "H1": 0.43, "H2": 0.42, "H3": 0.48, "H4": 0.44, "H5": 0.42, "H6": 0.47, "H7": 0.47, "H8": 0.4, "H9": 0.42, "H10": 0.43, "H11": 0.49, "H12": 0.43}, "mean_basin_volumes_Å3": {"Sr": 16.8, "C": 3.9, "O": 16.0, "N": 13.2, "H": 3.3, "Cl": 5.3}}, "ground_state": {"method": "r²SCAN+rVV10", "program": "our DFT code", "energy_above_hull_meV_per_atom": 604, "magnetic_order": "none"}, "notes_on_the_results": {"notes": ["The basins leave out 4% of the cell, where the density is under 0.001 electrons per bohr³."]}, "run_times": {"this_property": ["Our DFT code, r²SCAN+rVV10 single point with Bader charges (70 atoms, 80 k-points): 74 s on 16 vCPUs (AMD EPYC)."]}}